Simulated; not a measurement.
{"formula": "CsLaNb2O7", "space_group": "P4/mmm", "property": "infrared spectrum", "method": {"name": "r²SCAN, from the harmonic vibrations at Γ and the Born charges", "program": "dft", "known_error": "In our tests of r²SCAN on 200 measured infrared and Raman lines of 41 crystals, half of the frequencies were within 1.6% and nine in ten within 7%, soft ones worst, but no intensity was compared with a measurement."}, "notes": ["By symmetry, the optical modes are 3A1g + B1g + 4Eg, seen in Raman spectra alone; 5A2u + 6Eu, seen in infrared spectra alone; and B2u, seen in neither.", "The lines are at their harmonic, transverse frequencies. Stability away from Γ wasn't calculated. Only some are described one by one, mostly the strongest. Intensities are areas, averaged over directions and for a mole of the formula as it's written. A relative one has the largest as 100, and is null where symmetry forbids the line. Brackets give the direction of the field that is absorbed. Only the main shares of the kinetic energy are given. A line with no motion named may still stretch bonds.", "The remaining notes are on the crystal's structure and ground state.", "The gap in r²SCAN is typically 20 to 30% too narrow, by our tests."], "caution": "Some of these results are doubtful; see the notes after them.", "structure": {"cell": {"a": 3.901, "c": 11.359}, "sites": [["Cs", "1a", 0, 0, 0], ["La", "1b", 0, 0, 0.5], ["Nb", "2h", 0.5, 0.5, 0.3002], ["O", "1d", 0.5, 0.5, 0.5], ["O", "2h", 0.5, 0.5, 0.1441], ["O", "4i", 0, 0.5, 0.3372]], "relaxed_in": "r²SCAN", "starting_structure": "a measured one from the Crystallography Open Database"}, "values": {"infrared_active_lines": 11, "strongest_line_cm-1": 160, "its_intensity_km_per_mol": 4244, "total_intensity_km_per_mol": 14967, "highest_polar_longitudinal_frequency_cm-1": 926, "lines": [{"frequency_cm-1": 41, "symmetry": "Eu (⊥ c)", "relative_intensity": 9, "raman_active": false, "kinetic_energy": "Cs 49%, La 47%"}, {"frequency_cm-1": 59, "symmetry": "Eu (⊥ c)", "relative_intensity": 33, "raman_active": false, "kinetic_energy": "O 33%, Cs 27%, La 22%"}, {"frequency_cm-1": 160, "symmetry": "Eu (⊥ c)", "relative_intensity": 100, "raman_active": false, "kinetic_energy": "O 71%, Nb 28%"}, {"frequency_cm-1": 191, "symmetry": "Eu (⊥ c)", "relative_intensity": 32, "raman_active": false, "kinetic_energy": "O 78%, Nb 19%"}, {"frequency_cm-1": 250, "symmetry": "Eu (⊥ c)", "relative_intensity": 6, "raman_active": false, "kinetic_energy": "O 97%"}, {"frequency_cm-1": 427, "symmetry": "A2u (∥ c)", "relative_intensity": 21, "raman_active": false, "kinetic_energy": "O 78%, Nb 19%"}, {"frequency_cm-1": 515, "symmetry": "A2u (∥ c)", "relative_intensity": 16, "raman_active": false, "kinetic_energy": "O 97%"}, {"frequency_cm-1": 602, "symmetry": "Eu (⊥ c)", "relative_intensity": 100, "raman_active": false, "kinetic_energy": "O 98%", "motion": "stretches Nb–O"}, {"frequency_cm-1": 849, "symmetry": "A2u (∥ c)", "relative_intensity": 34, "raman_active": false, "kinetic_energy": "O 89%", "motion": "stretches Nb–O"}, {"frequency_cm-1": 931, "symmetry": "A1g", "relative_intensity": null, "raman_active": true, "kinetic_energy": "O 85%, Nb 15%", "motion": "stretches Nb–O"}], "all_absorbing_lines_cm-1": [41, 59, 62, 160, 178, 191, 250, 427, 515, 602, 849], "their_relative_intensities": [9, 33, 2, 100, 1, 32, 6, 21, 16, 100, 34]}, "ground_state": {"method": "r²SCAN", "program": "dft", "energy_above_hull_meV_per_atom": 10, "magnetic_order": "none"}, "notes_on_the_results": {"notes": ["The second strongest line, at 602 cm⁻¹, is 100% as strong as the strongest, so a small error could make them change places.", "The Born charges, as means over directions and each element's atoms, are 1.52 for Cs, 4.00 for La, 6.43 for Nb and −2.63 for O."]}, "run_times": {"this_property": ["r²SCAN DFPT Γ-point phonons, permittivity and Born charges with their ground state (11 atoms, 100 k-points, 400-point k-mesh for the field's response in a reduced basis): 3.0 min on 16 vCPUs (Intel Xeon)."]}}